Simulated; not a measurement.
{"material": "amorphous SiO₂/largely crystalline HfO₂ with an oxide layer of 50% Eu and 50% La", "family": "dipole layers between amorphous silica and largely crystalline hafnia", "design": {"dopant": "La", "codopant": "Eu", "share": 50}, "added_cations_1e14_per_cm2": {"Eu": 3.63, "La": 3.63}, "method": "Learned potentials made this structure. NEP89 quenched the two films, and PET-MAD relaxed them, and then, with every mass set to 25 u, melted the middle of the stack at 5000 K, held it at 3200 K for 4.5 ps, cooled it to 1400 K in 9 ps and then to 100 K, and relaxed it. r²SCAN in VASP at 420 eV (PAW, Γ point, dipole correction) then relaxed it for up to 12 steps, towards 0.12 eV/Å. Atoms tagged 0 stayed where the potentials put them, and those tagged 2 moved as one body. A threshold shift is the vacuum step of a blank, which is the same stack with a layer of HfO₂, less this stack's. The learned potential is poor for open 4f shells, so it melted Y in place of Eu, and only the DFT relaxation tells the two apart. There Eu is trivalent, with its 4f electrons held in the core, so their levels are left out of the gap. Our DFT code has no PAW file of Eu, Gd or Yb with 4f in the core, so VASP calculated these cells. The undoped ones are our DFT code's.", "check_against_measurements": "This method missed its check: for six elements, differences between mean shifts were 0.32 V off, where 0.25 was allowed and predicting no change gives 0.44. That supports a large change's direction, and not its size. The other quantities are unchecked. No measured shift was compared for Eu.", "limits": "There is no silicon channel, gate metal or fixed charge, and the layer was put at the interface by hand. The potentials have no explicit long-range electrostatics. PET-MAD's energies favour large dipoles more than r²SCAN's do, so it probably exaggerates differences between layers. The slab's free faces can set its gap. The melt's height is fixed by an assumed volume for each oxide, which the added thickness mostly repeats.", "note": "This is one small glass. Its step scatters from glass to glass by 0.6 to 1.2 V, depending on the layer, so only the mean of many is a prediction. A state's shares are of its weight inside VASP's PAW spheres, and another division would give other shares.", "zero_of_the_shifts": "The blank only adds HfO₂ to HfO₂, which should shift nothing, yet its vacuum step lies 0.26 ± 0.05 V from that of the stack with no layer, for an unknown cause. So the zero of these shifts is unsure by about that much, and those from the blank were mostly more negative than the measured ones.", "threshold_shift_of_all_cells_V": {"mean": -0.536, "standard_error": 0.068, "cells": 127, "mean_from_the_stack_with_no_layer": -0.275}, "r2SCAN": {"vacuum_step_hafnia_less_silica_eV": -1.333, "slab_gap_eV": 3.9, "highest_filled_state_shares": {"O": 0.87, "Si": 0.0, "Hf": 0.0, "La": 0.07, "Eu": 0.05}, "lowest_empty_state_shares": {"O": 0.13, "Si": 0.0, "Hf": 0.84, "La": 0.0, "Eu": 0.03}, "threshold_shift_V": -0.492, "largest_force_left_eV_per_angstrom": 0.415, "dopants": {"Eu": {"effective_coordination_number": 5.22, "oxygen_bond_angstrom": 2.295, "share_of_its_oxygens_on_Si": 0.25, "share_of_its_oxygens_on_Hf": 0.75}, "La": {"effective_coordination_number": 5.18, "oxygen_bond_angstrom": 2.41, "share_of_its_oxygens_on_Si": 0.65, "share_of_its_oxygens_on_Hf": 0.35}}, "Si_O_Si_bridges": 40, "oxygens_on_one_Si": 16, "O_O_bonds": 0}, "structure_from_the_learned_potentials": {"cell_angstrom": [10.5, 10.5, 29.0], "elements": "O Si O O O O O O Si Si O O O Si O O O Si O O Si O O O Si Si O Si Si Si Si O O O O O O Si Si O Si O Si O O O O O Si Si O O O Si O O O Si O O Si O Si O O Si Si O O O O O Hf O O O Hf O O O O O O O O O Hf O Hf O O O O O O O Hf O O O O O Hf O Hf O O O Hf O Hf Hf Hf O O O Hf O Hf Hf O O O Hf Hf O Hf O Hf O O Hf O O O Hf O Hf Hf Hf O Hf O O La O O Eu La O O Eu Eu O O O O La O O O O Eu La", "tags": "11000011000111110101000110110001100010001001010111000100100101010110100021211122221122221212212211122111121222221212111121122122212211111212211111111111111111111111", "positions_angstrom": [[3.865, 7.588, 17.656], [0.669, 1.284, 9.23], [7.84, 9.416, 5.604], [8.157, 5.403, 7.394], [1.144, 0.239, 5.851], [3.814, 4.537, 5.592], [0.2, 6.494, 11.36], [6.755, 0.95, 9.647], [5.002, 1.686, 6.126], [2.759, 5.348, 6.554], [5.724, 2.92, 5.381], [8.292, 7.474, 11.735], [6.314, 8.869, 10.32], [7.072, 8.666, 11.786], [9.301, 4.56, 12.471], [7.691, 2.658, 13.747], [7.448, 3.324, 8.902], [10.274, 4.925, 11.21], [1.737, 1.59, 7.973], [4.34, 0.156, 9.813], [8.158, 5.497, 5.766], [0.932, 2.723, 5.653], [3.029, 6.828, 5.973], [9.389, 4.866, 9.801], [9.892, 7.878, 11.526], [9.995, 9.21, 8.656], [9.862, 8.66, 10.124], [2.503, 3.521, 12.141], [6.322, 9.556, 6.17], [4.019, 7.942, 6.588], [8.679, 4.283, 8.444], [5.251, 5.661, 9.945], [2.316, 3.753, 13.792], [1.177, 5.092, 6.453], [6.14, 9.698, 7.788], [0.122, 8.522, 5.608], [2.942, 1.973, 11.711], [4.744, 5.787, 8.45], [5.435, 4.437, 5.835], [9.903, 0.354, 8.706], [5.183, 4.424, 11.02], [5.652, 0.36, 5.51], [0.051, 3.935, 6.231], [6.374, 4.572, 12.045], [9.838, 3.474, 7.626], [5.209, 3.052, 10.113], [8.956, 8.503, 7.644], [1.664, 0.37, 10.182], [3.118, 0.471, 10.901], [6.167, 2.354, 9.019], [4.578, 7.365, 8.025], [5.369, 8.294, 5.756], [9.338, 4.465, 5.277], [6.799, 2.371, 15.033], [8.583, 6.984, 5.366], [2.973, 9.179, 6.498], [10.345, 2.302, 10.127], [1.333, 9.26, 6.455], [5.412, 1.902, 7.672], [3.837, 4.342, 18.019], [9.041, 8.372, 6.022], [3.188, 9.862, 12.055], [1.845, 1.586, 6.353], [10.352, 8.789, 12.721], [5.596, 4.886, 7.397], [10.424, 0.018, 16.58], [5.836, 10.085, 9.368], [3.397, 1.702, 5.944], [1.195, 4.134, 11.411], [3.217, 5.222, 8.137], [0.969, 8.95, 8.011], [6.674, 5.241, 5.136], [6.467, 7.73, 23.437], [3.755, 4.478, 11.765], [10.423, 5.992, 23.811], [7.056, 5.96, 15.485], [4.332, 1.148, 15.802], [9.058, 2.333, 20.116], [2.365, 9.488, 23.858], [5.17, 9.479, 23.807], [2.683, 4.232, 22.034], [10.464, 4.243, 21.847], [9.647, 5.676, 15.478], [4.408, 6.013, 15.194], [2.365, 5.982, 23.852], [7.939, 0.733, 22.046], [6.465, 0.731, 23.434], [7.611, 9.484, 23.864], [10.156, 4.25, 19.773], [10.47, 0.734, 21.85], [9.862, 7.14, 17.759], [10.415, 2.495, 23.801], [2.689, 0.733, 22.043], [5.258, 2.993, 15.161], [5.22, 7.724, 21.849], [7.942, 7.737, 22.053], [0.054, 0.8, 19.792], [1.946, 8.069, 14.397], [7.816, 2.784, 16.252], [5.213, 4.229, 21.841], [2.359, 2.487, 23.853], [6.493, 2.763, 19.148], [7.243, 9.611, 16.555], [9.646, 9.454, 20.076], [5.576, 6.858, 16.636], [10.472, 7.749, 21.858], [2.025, 5.539, 16.539], [7.936, 4.239, 22.041], [3.803, 5.982, 22.324], [7.606, 2.484, 23.852], [9.054, 5.987, 22.337], [1.216, 4.236, 23.43], [3.311, 4.381, 15.478], [5.218, 0.726, 21.846], [4.146, 0.526, 17.725], [5.168, 5.975, 23.803], [2.762, 6.083, 18.538], [9.781, 0.897, 17.87], [10.354, 7.572, 19.658], [8.396, 5.904, 17.058], [5.164, 2.482, 23.8], [1.054, 5.545, 19.377], [9.014, 4.17, 18.087], [1.221, 7.737, 23.441], [1.216, 0.736, 23.435], [1.818, 0.364, 19.127], [3.805, 9.483, 22.329], [7.611, 5.98, 23.862], [9.049, 2.488, 22.327], [3.382, 0.027, 14.655], [10.421, 9.495, 23.822], [3.8, 2.483, 22.323], [4.112, 2.533, 20.103], [9.152, 6.027, 20.246], [7.345, 7.79, 17.368], [8.104, 2.259, 18.168], [6.304, 5.504, 18.144], [6.461, 4.232, 23.429], [2.964, 9.345, 18.447], [9.058, 9.488, 22.341], [2.69, 7.735, 22.046], [5.257, 4.374, 19.522], [10.335, 1.733, 12.949], [0.943, 2.738, 19.485], [4.057, 8.38, 13.803], [6.162, 7.776, 12.803], [6.386, 0.789, 15.372], [0.688, 7.264, 15.86], [8.577, 1.674, 11.555], [1.785, 7.903, 19.196], [1.106, 9.452, 16.938], [2.722, 2.347, 18.448], [7.499, 5.846, 13.26], [3.945, 5.831, 20.142], [9.156, 9.65, 15.973], [0.373, 1.142, 15.532], [4.048, 9.591, 20.062], [10.033, 3.217, 14.538], [7.646, 10.097, 12.188], [7.106, 0.369, 18.11], [2.917, 2.524, 16.258], [5.576, 8.737, 15.766], [5.474, 0.742, 19.668], [1.207, 10.397, 13.484]]}, "structure_after_r2SCAN": {"cell_angstrom": [10.5, 10.5, 29.0], "elements": "O Si O O O O O O Si Si O O O Si O O O Si O O Si O O O Si Si O Si Si Si Si O O O O O O Si Si O Si O Si O O O O O Si Si O O O Si O O O Si O O Si O Si O O Si Si O O O O O Hf O O O Hf O O O O O O O O O Hf O Hf O O O O O O O Hf O O O O O Hf O Hf O O O Hf O Hf Hf Hf O O O Hf O Hf Hf O O O Hf Hf O Hf O Hf O O Hf O O O Hf O Hf Hf Hf O Hf O O La O O Eu La O O Eu Eu O O O O La O O O O Eu La", "tags": "11000011000111110101000110110001100010001001010111000100100101010110100021211122221122221212212211122111121222221212111121122122212211111212211111111111111111111111", "positions_angstrom": [[3.902, 7.291, 17.434], [0.668, 1.306, 9.208], [7.84, 9.416, 5.604], [8.157, 5.403, 7.394], [1.144, 0.239, 5.851], [3.814, 4.537, 5.592], [0.316, 6.347, 11.184], [6.736, 0.922, 9.647], [5.002, 1.686, 6.126], [2.759, 5.348, 6.554], [5.724, 2.92, 5.381], [8.329, 7.279, 11.406], [6.275, 8.809, 10.295], [7.188, 8.511, 11.657], [9.542, 4.321, 12.345], [7.762, 2.497, 13.515], [7.448, 3.324, 8.902], [10.441, 4.753, 11.056], [1.737, 1.59, 7.973], [4.322, 0.105, 9.714], [8.158, 5.497, 5.766], [0.932, 2.723, 5.653], [3.029, 6.828, 5.973], [9.426, 4.848, 9.753], [9.938, 7.678, 11.424], [9.995, 9.21, 8.656], [10.02, 8.701, 10.164], [2.624, 3.409, 12.046], [6.322, 9.556, 6.17], [4.019, 7.942, 6.588], [8.679, 4.283, 8.444], [5.229, 5.662, 9.955], [2.297, 3.588, 13.665], [1.177, 5.092, 6.453], [6.14, 9.698, 7.788], [0.122, 8.522, 5.608], [3.084, 1.874, 11.634], [4.744, 5.787, 8.45], [5.435, 4.437, 5.835], [9.903, 0.354, 8.706], [5.266, 4.381, 10.98], [5.652, 0.36, 5.51], [0.051, 3.935, 6.231], [6.553, 4.458, 11.884], [9.838, 3.474, 7.626], [5.179, 3.043, 10.041], [8.956, 8.503, 7.644], [1.635, 0.38, 10.164], [3.123, 0.394, 10.817], [6.176, 2.336, 9.003], [4.578, 7.365, 8.025], [5.369, 8.294, 5.756], [9.338, 4.465, 5.277], [6.852, 2.153, 14.778], [8.583, 6.984, 5.366], [2.973, 9.179, 6.498], [10.349, 2.37, 10.055], [1.333, 9.26, 6.455], [5.412, 1.902, 7.672], [3.945, 4.093, 17.662], [9.041, 8.372, 6.022], [3.163, 9.689, 11.871], [1.845, 1.586, 6.353], [10.255, 8.316, 12.857], [5.596, 4.886, 7.397], [10.474, -0.262, 16.33], [5.826, 10.046, 9.355], [3.397, 1.702, 5.944], [1.413, 4.042, 11.19], [3.217, 5.222, 8.137], [0.969, 8.95, 8.011], [6.674, 5.241, 5.136], [6.497, 7.39, 23.131], [3.906, 4.39, 11.849], [10.453, 5.651, 23.504], [7.029, 5.647, 15.341], [4.39, 0.865, 15.521], [9.063, 2.008, 19.832], [2.395, 9.147, 23.552], [5.2, 9.139, 23.501], [2.714, 3.892, 21.728], [10.494, 3.903, 21.541], [9.56, 5.385, 15.161], [4.445, 5.8, 14.988], [2.396, 5.641, 23.546], [7.97, 0.393, 21.74], [6.496, 0.39, 23.128], [7.642, 9.144, 23.557], [10.197, 3.93, 19.491], [10.5, 0.394, 21.544], [9.868, 6.822, 17.497], [10.446, 2.154, 23.495], [2.719, 0.392, 21.736], [5.313, 2.754, 14.904], [5.25, 7.384, 21.543], [7.972, 7.397, 21.747], [0.067, 0.47, 19.516], [2.082, 7.799, 14.131], [7.854, 2.534, 16.012], [5.243, 3.889, 21.535], [2.39, 2.146, 23.546], [6.522, 2.495, 18.8], [7.302, 9.354, 16.208], [9.667, 9.116, 19.797], [5.608, 6.656, 16.413], [10.502, 7.408, 21.552], [2.039, 5.243, 16.293], [7.966, 3.898, 21.734], [3.834, 5.641, 22.018], [7.637, 2.143, 23.546], [9.084, 5.647, 22.031], [1.246, 3.896, 23.124], [3.426, 4.139, 15.305], [5.249, 0.386, 21.54], [4.157, 0.192, 17.422], [5.199, 5.635, 23.496], [2.778, 5.785, 18.258], [9.816, 0.594, 17.612], [10.38, 7.243, 19.366], [8.381, 5.599, 16.849], [5.195, 2.142, 23.493], [1.094, 5.214, 19.109], [9.097, 3.853, 17.801], [1.252, 7.397, 23.134], [1.246, 0.396, 23.129], [1.817, 0.019, 18.859], [3.835, 9.142, 22.023], [7.642, 5.64, 23.555], [9.079, 2.147, 22.021], [3.419, -0.251, 14.414], [10.452, 9.155, 23.515], [3.83, 2.143, 22.017], [4.158, 2.229, 19.813], [9.183, 5.692, 19.958], [7.408, 7.558, 17.046], [8.152, 1.97, 17.887], [6.405, 5.279, 17.967], [6.492, 3.891, 23.123], [2.973, 9.033, 18.158], [9.088, 9.147, 22.035], [2.72, 7.395, 21.739], [5.31, 4.091, 19.214], [10.391, 1.436, 12.777], [0.947, 2.388, 19.286], [4.143, 8.113, 13.519], [6.377, 7.653, 12.777], [6.451, 0.549, 15.053], [0.666, 6.993, 15.499], [8.594, 1.56, 11.42], [1.793, 7.578, 18.882], [1.141, 9.146, 16.666], [2.722, 2.042, 18.152], [7.753, 5.642, 13.196], [3.952, 5.479, 19.852], [9.224, 9.397, 15.662], [0.498, 0.888, 15.345], [4.035, 9.25, 19.779], [10.198, 2.962, 14.346], [7.832, 9.922, 12.032], [7.18, 0.09, 17.754], [3.005, 2.236, 15.952], [5.581, 8.508, 15.545], [5.534, 0.404, 19.348], [1.205, 10.069, 13.298]]}, "run_times": ["melt and quench of 2 cells with the learned potential PET-MAD, 64 runs (164 atoms): 2,066 to 4,894 s each on 4 vCPUs (AMD EPYC, Intel Xeon).", "r²SCAN relaxation in VASP, 127 runs (164 atoms): 2,316 to 6,812 s each on 16 vCPUs (AMD EPYC, Intel Xeon).", "HSE06 single point in VASP, 4 runs (164 atoms): 1,960 to 2,099 s each on 16 vCPUs (AMD EPYC)."]}